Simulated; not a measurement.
{"formula": "V2FeGe", "space_group": "Ama2", "property": "surface energy and work function", "of": {"face": "(1 0 0)", "termination": "half a plane of V, with VFeGe at 1.16 Å beneath it as cut"}, "method": {"name": "r²SCAN on a slab", "program": "dft", "known_error": "In our r²SCAN tests on four faces of Fe and Ni, work functions were 0.25 to 1.0 eV too low, and Fe's mean surface energy matched measurement; other magnets' are untested."}, "notes": ["The slab was started in the crystal's magnetic order, and no other was tried at the face.", "The surface stress is rough: in our test on one face of a metal, it went from 0.8 to 1.9 N/m with the mesh and the thickness.", "The moments are sizes, for each element's outermost atoms, however deep those lie. Each is within a sphere whose radius is about 0.4 of its atom's shortest bond, so a change in that bond at the face changes the value by that alone.", "The cut leaves half of one plane on each side, and a face that ends in a whole plane can have very different values.", "The cut breaks 18.2 V–Fe (2.83 to 2.93 Å), 18.2 V–Ge (2.61 to 2.62 Å), 18.2 V–V (2.32 to 2.90 Å), 9.1 Fe–Ge (2.59 Å) and 4.6 Fe–Fe (2.87 Å) bonds per nm², for the two new faces together.", "The slab is bare and stoichiometric. A learned potential (PET-OMat) chose its cut and starting positions, from which r²SCAN relaxed it. A reconstruction may have been missed, and no other thickness was tried.", "The remaining notes are on the crystal's structure and ground state.", "r²SCAN puts the magnetic metals Cr, Fe and Co too low in energy beside many of their compounds, so one that has been made can seem unstable, most of all where that element is among its competing phases.", "r²SCAN can give a metal moments that are too large, or that the real one lacks, and can choose the wrong order."], "values": {"surface_energy_J_per_m2": 2.2, "work_function_eV": 3.79, "tensile_surface_stress_averaged_over_directions_N_per_m": 1.5, "outer_atoms_move_out_from_slab_middle_A": {"V": -0.03}, "moment_within_spheres_of_topmost_atoms_μB": {"Fe": 2.25}, "their_moment_within_spheres_in_the_crystal_μB": {"Fe": 2.11}}, "structure": {"cell": {"a": 4.634, "b": 6.624, "c": 6.631}, "sites": [["V", "4a", 0, 0, 0], ["V", "4b", 0.25, 0.1194, 0.3711], ["Fe", "4b", 0.25, 0.3725, 0.1153], ["Ge", "4b", 0.25, 0.2452, 0.7449]], "relaxed_in": "r²SCAN", "starting_structure": "a calculated one from the Materials Project", "slab": {"atoms": 48, "thickness_A": 13.9, "surface_cell": {"a": 6.63, "b": 6.62, "gamma": 90.0}}}, "ground_state": {"method": "r²SCAN", "program": "dft", "energy_above_hull_meV_per_atom": 70, "magnetic_order": "antiferromagnetic"}, "notes_on_the_results": {"notes": ["Another cut of this face gives 2.19 J/m², as the mean of its two sides."]}, "run_times": {"this_property": ["The learned potential PET-OMat, first guess at the structure, which DFT may not use (16 atoms): 10 s on 4 vCPUs (AMD EPYC).", "The learned potential PET-OMat, screening and relaxations of candidate slabs, 3 runs (at most 96 atoms): from 46 s (1 face) to 3.1 min (15 faces) on 16 vCPUs (Intel Xeon), summing to 4.9 min.", "r²SCAN relaxation in a fixed cell, 6 runs (spin-polarised, cell with vacuum): from 3.6 min (32 atoms, 48 k-points, 5 steps) to 16 min (48 atoms, 36 k-points, 6 steps) on 16 vCPUs (Intel Xeon), summing to 53 min.", "r²SCAN single point, 10 runs (spin-polarised): from 53 s (32 atoms, 108 k-points, cell with vacuum) to 22 min (96 atoms, 36 k-points, cell with vacuum) on 16 vCPUs, summing to 58 min.", "Together these used 31 vCPU-hours.", "These runs were for 6 cuts of its faces together."]}}